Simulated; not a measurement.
{"formula": "KNaNdTaO5", "space_group": "P4/nmm", "property": "point defect", "of": {"defect": "K vacancy"}, "method": {"name": "HSE06 supercell at one k-point, with the atoms held where r²SCAN left them after a search in PBEsol, and corrected for its size", "program": "VASP 6.6.1, with our DFT code for the band gap and the permittivities, and pydefect 0.10.1 for the correction", "known_error": "This sort of defect wasn't checked systematically, but donors' levels deeper than 0.1 eV were 0.3 eV from measured ones on average, and anion vacancies' 0.5 eV; it binds localised holes less deeply than our study in r²SCAN, by up to 2 eV in the widest gaps."}, "notes": ["Charges from +1 to −1 were calculated, in a supercell of 72 atoms whose images lie 11.5 Å apart. There, at one mean-value k-point, away from Γ, VASP relaxed five defect structures with PBEsol, and then, with r²SCAN, the best at each charge that the defect held. A relaxation stops, often at its first step in the second functional, once it is predicted to gain under 4 meV more in the first or 8 meV in the second, and that gain is counted. One that runs out of steps may have up to 50 meV left. The size correction (after Kumagai and Oba) uses a static permittivity of 11.9 to 12.9 by axis.", "In such a compound of Ta, HSE06's gap may be too wide as well as too narrow, and the levels' depths err with it.", "The remaining notes are on the crystal's structure and ground state.", "Nd is calculated as trivalent, with its 4f electrons held in the core, so their moment and levels are left out. Its PAW file is pslibrary's, regenerated with an added f projector that was set by agreement with VASP.", "The gap in r²SCAN is usually too narrow, but the 4f levels that are left out, above all Pr's and Tb's, can really lie inside a wide gap, and make the real one narrower still.", "The ground state's values with spin–orbit coupling are our DFT code's without it, plus the changes that VASP finds in r²SCAN, since our DFT code can't add it with our PAW files that hold 4f electrons in the core."], "caution": "Some of these results are doubtful; see the notes after them.", "structure": {"origin_choice": 2, "cell": {"a": 5.742, "c": 8.246}, "sites": [["K", "2a", 0.75, 0.25, 0], ["Na", "2c", 0.25, 0.25, 0.2409], ["Nd", "2b", 0.75, 0.25, 0.5], ["Ta", "2c", 0.25, 0.25, 0.7431], ["O", "2c", 0.25, 0.25, 0.9664], ["O", "8j", 0.0201, 0.0201, 0.6726]], "relaxed_in": "r²SCAN", "starting_structure": "a calculated one from the Materials Project"}, "values": {"host_band_gap_eV": 4.97, "stable_charges": [0, -1], "further_charges_may_be_stable": true, "transition_levels": [{"charges": "0/-1", "above_valence_band_eV": 0.68, "below_conduction_band_eV": 4.29}]}, "ground_state": {"method": "r²SCAN", "program": "our DFT code", "energy_above_hull_meV_per_atom": 0, "magnetic_order_without_4f_moments": "none"}, "notes_on_the_results": {"notes": ["VASP then ran HSE06 on two of the defect's structures and on the perfect cell, with the atoms held. Those are the states that were stable in r²SCAN or might become so, and the hybrid hasn't tested any other charge. The valence-band top is the perfect cell's highest level, moved by r²SCAN's step from its k-point to the true top, and the gap of 5.0 eV is HSE06's by our DFT code. These values leave out spin–orbit coupling, which hardly changes the ground state's gap. The 4f electrons of Nd are held in the core, so any band edge, level or trapping that they would bring is left out.", "As the Fermi level rises through the gap, the defect's charge goes from 0 to −1. (0/−1) lies 0.68 eV above the valence-band top and 4.29 eV below the conduction-band bottom. No positive state was found to be stable in the gap (but no starting structure put a second hole into the first one's distortion).", "Counting from the valence-band top, the study from r²SCAN's energies, in the same gap, has (0/−1) at 1.15 eV. That study's energy at a charge of 0 isn't plain r²SCAN's, whose self-interaction tends to spread a carrier. The trapped hole's energy is taken from its orbital, as calculated in the same structure without that carrier.", "At a charge of −1, its 12 nearest O (at first 2.88 to 3.38 Å away) move about 0.05 Å outwards, and its 4 nearest Na (at first 3.49 Å away) move about 0.1 Å inwards. At a charge of 0, with one unpaired electron and 90% of the atoms' spin on two O, its 12 nearest O (at first 2.88 to 3.38 Å away) move by up to 0.2 Å outwards, and its 4 nearest Na (at first 3.49 Å away) move about 0.1 Å inwards.", "With self-interaction taken out, the study in r²SCAN traps a hole 1.15 eV from the valence-band top, at a charge of 0. Methods can differ by half an eV or more on such a carrier, even on one structure.", "The study in r²SCAN has these doubts, which the hybrid hasn't tested. With the Fermi level at the valence-band top, Na on K's site and a distant vacancy of Na together cost 1.7 eV less, so there this vacancy may turn into such a pair."]}, "run_times": {"this_property": ["Our DFT code, r²SCAN single point (18 atoms, 36 k-points): 5 s on 4 vCPUs (AMD EPYC).", "Our DFT code, HSE06 single point (18 atoms, 32 k-points): 19 s on 16 vCPUs (AMD EPYC).", "Our DFT code, r²SCAN single point with band energies (18 atoms, 64 k-points, bands at 4 k-points): 15 s on 4 vCPUs (Intel Xeon).", "Our DFT code, r²SCAN DFPT Γ-point phonons, permittivity and Born charges with their ground state (18 atoms, 36 k-points): 2.6 min on 16 vCPUs (AMD EPYC).", "pydefect, finite-size charge corrections, 12 runs: 1 to 4 s each on 4 vCPUs, summing to 29 s.", "Its runs, timed or not, include those on the perfect crystal, and the semilocal search for the defect's structures."]}}